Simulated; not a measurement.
{"property": "formation energy and charge levels of a defect in a 2D semiconductor or insulator", "host": "monolayer MoS₂ (2H)", "formula": "MoS2", "defect": "an adatom of Li", "symbol": "Li_ad", "series": ["Adatoms on monolayer MoS₂, with what is put in changing", "Monolayers with Li as an adatom, with the host changing"], "method": "Plane-wave PAW DFT in our DFT code, on a free-standing monolayer that repeats only in its plane, with no symmetry and no vibrations. r²SCAN+rVV10 made 71 rough relaxations in a cell of 48 sites at one k-point, from different sites, remade bonds, random moves and net spins, and from the lowest neutral shapes among 120 relaxations in the learned potential PET-MAD and in another. r²SCAN+rVV10 relaxed the lowest few at each charge in the main cell of 108 sites at Γ, and HSE06, which has no dispersion here, relaxed the lowest few of those, and each charge's shape at the next. r²SCAN+rVV10 also tried HSE06's lowest. rev-vdW-DF2 relaxed only r²SCAN+rVV10's lowest, or failing that HSE06's. Each of these three functionals has its own lattice, which is held. Forces were brought under 0.025 eV/Å. The charges from −2 to +2 were tried. The screened hybrid is a single point on HSE06's structure. It is r²SCAN with a share of exact exchange that follows the sheet's calculated screening, from 6% at short range to 100% at long range. Spin–orbit coupling is only in the values that name it, which are single points with any moment along the normal. Each listed charge's lowest state in the main cell was tested by our DFT code's search for lower electronic states. A charged cell is corrected to a lone defect by our own form of the dielectric-slab correction (after Komsa and others, Phys. Rev. X 4, 031044), with r²SCAN+rVV10's static polarisabilities and the far atoms' potentials.", "lab_check_and_known_error": "This kind missed its lab check for levels, sites and ionisation energies, and passed it for the type of doping. The levels were measured by tunnelling in Mo and W dichalcogenides on substrates, while these sheets are free, and are themselves uncertain by 0.1 to 0.35 eV. With spin–orbit shifts added, HSE06's one-electron levels missed 21 measured depths by 0.30 eV on average (14% of the gap, against a mark of 10%), mostly by being shallower, and ordered 87% of clearly different pairs rightly. Its charge transition levels missed 12 by 0.29 eV (15%), the screened hybrid's by 0.27 (14%), and both ordered only 55% rightly. HSE06 had the measured type of doping in 24 of 26 cases, and the site, shape or spin in 10 of 14, some of them measured on thicker crystals, and two hosts' ionisation energies missed by 3% on average. Before doubtful measurements were set aside those were 25 of 29, 10 of 15 and, for three hosts, 6%. No formation energy was checked against a measurement. In r²SCAN+rVV10, and mostly in Mo and W dichalcogenides, a cell about twice as large moved formation energies and levels by 0.02 eV on average (under 1% of the mean energy or gap), though a shallow carrier's can move by 0.2. In that functional VASP repeated 49 formation energies to 0.02 eV on average (0.7% of their mean size), and 99 levels to under 0.01 eV (0.3% of the gap). In 59 cases from across this kind, a search with three times the starts found an HSE06 state that was over 0.1 eV lower (4% of a typical gap) at 10 of 195 charges, by up to 0.85 eV, though at none in a Mo or W dichalcogenide.", "definitions": "A defect counts as named while its guests stay near their sites and no other atom leaves its own by most of a bond. Other defects of the same atoms, such as swaps, weren't searched in full. Charge transition levels are thermodynamic, between the lowest shapes and spins found at each charge, and include the weakly screened energy of charging a sheet in vacuum. Of the band gaps, only the screened hybrid's and G₀W₀'s have that energy too, so a level just beyond another method's edge (a negative depth) can be inside a free sheet's gap. The screened hybrid's depths can be a few tenths of an eV too large, as its gap is mostly wider than G₀W₀'s and lacks spin–orbit coupling. A substrate or a dielectric would narrow the gap, and make donors and acceptors shallower. A carrier spreads over the cell if its mean weight on the outer half of the atoms is over 60% of that on all. A charge that is only such a carrier isn't counted, and a method that doesn't hold a charge has no value for its levels. A defect that is positive at mid-gap acts as a donor, and one that is negative as an acceptor, while a neutral one may still be a deep trap. There two charges are given where a level lies within 0.1 eV, and a neutral defect's spread carrier counts as given up. The screening length is 2π times the in-plane polarisability. One-electron levels are Kohn–Sham eigenvalues above that method's valence band, aligned by the far atoms with no charge correction. They're among the ten bands on either side of the last filled one, less those that spread over the cell. Without spin or spin–orbit coupling each holds two electrons. HSE06's solid reservoirs have r²SCAN+rVV10's cells, which are scaled to its own minimum unless they hold layers, chains or molecules. In a limit that is rich in one of the host's elements, the monolayer sets the other's, and no further compound is considered. A method in which the monolayer is unstable against its elements has no such limits. Heights count from the bent sheet, and nearest atoms are in Å from the defect's middle, with z along the normal. Moments are Hirshfeld's. A small v is a vacancy.", "notes": ["At the charge +2, r²SCAN+rVV10 didn't hold a further hole at the defect.", "At the charge -1, r²SCAN+rVV10 didn't hold a further electron at the defect.", "At the charge -2, r²SCAN+rVV10 didn't hold a further electron at the defect."], "host_values": {"lattice_constants_Å": {"HSE06": [3.15], "r²SCAN+rVV10": [3.172], "rev-vdW-DF2": [3.17]}, "bonds_in_HSE06_Å": {"Mo–S": [2.39]}, "band_gap_eV": {"HSE06": 2.22, "screened hybrid": 2.75, "r²SCAN+rVV10": 1.77, "rev-vdW-DF2": 1.73, "r²SCAN+rVV10 with spin–orbit coupling": 1.73, "G₀W₀ from r²SCAN, on HSE06's structure": 2.49}, "valence_band_from_the_vacuum_eV": {"HSE06": -6.38, "screened hybrid": -6.66, "r²SCAN+rVV10": -6.16, "rev-vdW-DF2": -6.16, "r²SCAN+rVV10 with spin–orbit coupling": -6.12}, "static_screening_length_in_r²SCAN+rVV10_Å": 42.2, "formation_energy_eV_per_formula_unit": {"HSE06": -2.92, "r²SCAN+rVV10": -2.78, "rev-vdW-DF2": -2.68}}, "formation_energy_when_neutral_eV": {"caution": "Some of these results are doubtful; see the notes after them.", "from bcc Li": {"HSE06": -0.19, "r²SCAN+rVV10": -0.38, "rev-vdW-DF2": -0.26}, "notes_on_the_results": {"caution": ["The defect overlaps its images, so this value depends on the cell's size. In r²SCAN+rVV10 it moves by +0.19 eV from Γ to the zone's boundary. In r²SCAN+rVV10 and rev-vdW-DF2 a carrier spreads over the cell, unlike in HSE06."]}}, "energy_released_as_the_free_neutral_atom_joins_the_sheet_eV": {"HSE06": 1.74, "r²SCAN+rVV10": 2.0, "rev-vdW-DF2": 1.82}, "charge_with_the_Fermi_level_at_mid_gap": {"HSE06": "+1", "screened hybrid": "+1", "r²SCAN+rVV10": "+1", "rev-vdW-DF2": "+1"}, "charges_stable_within_the_gap": {"HSE06": [1, 0], "screened hybrid": [1, 0]}, "charge_transition_levels": [{"transition": "(+1/0)", "caution": "Some of these results are doubtful; see the notes after them.", "from_the_vacuum_eV": {"HSE06": -4.64, "screened hybrid": -4.64, "r²SCAN+rVV10": -4.8, "rev-vdW-DF2": -4.82, "r²SCAN+rVV10 with spin–orbit coupling": -4.8}, "above_the_valence_band_eV": {"HSE06": 1.73, "screened hybrid": 2.02, "r²SCAN+rVV10": 1.36, "rev-vdW-DF2": 1.34, "r²SCAN+rVV10 with spin–orbit coupling": 1.33}, "below_the_conduction_band_eV": {"HSE06": 0.49, "screened hybrid": 0.73, "r²SCAN+rVV10": 0.4, "rev-vdW-DF2": 0.38, "r²SCAN+rVV10 with spin–orbit coupling": 0.4}, "notes_on_the_results": {"caution": ["The defect overlaps its images, so this value depends on the cell's size. In r²SCAN+rVV10 it moves by +0.19 eV from Γ to the zone's boundary. In the screened hybrid, r²SCAN+rVV10, rev-vdW-DF2 and r²SCAN+rVV10 with spin–orbit coupling a carrier spreads over the cell, unlike in HSE06."]}}], "agreement_of_the_methods": "HSE06, r²SCAN+rVV10 and rev-vdW-DF2 agree on the sign of the formation energy from the elements, and span 0.19 eV, or 50% of the largest. HSE06, screened hybrid, r²SCAN+rVV10 and rev-vdW-DF2 agree on its charge at mid-gap. From the vacuum, the 4 functionals' (+1/0) levels span 0.18 eV, or 8% of HSE06's gap.", "states": [{"charge": 1, "method": "HSE06", "net_spin_μB": 0, "structure": "One Li lies 1.55 Å beyond the sheet's outer plane of atoms, in line with a site of Mo along the normal, with 3 S at 2.41 Å and 1 Mo at 3.10 Å.", "Bader_charges_e": ["Li +0.91"], "one_electron_levels_in_the_gap_eV": {"HSE06": [], "r²SCAN+rVV10 with spin–orbit coupling": []}, "charge_correction_eV": 0.92, "nearest_atoms": ["Li 0.00 0.00 3.12", "S 0.00 1.84 1.57", "S -1.60 -0.92 1.57", "S 1.60 -0.92 1.57", "Mo 0.00 0.00 0.03"], "next_states_found": [{"higher_by_eV": {"HSE06": 0.14}, "net_spin_μB": 0, "structure": "One Li lies 1.63 Å beyond the sheet's outer plane of atoms, in a hollow, with 3 S at 2.45 (×2) and 2.46 Å."}]}, {"charge": 0, "method": "HSE06", "net_spin_μB": 1, "structure": "One Li lies 1.47 Å beyond the sheet's outer plane of atoms, in line with a site of Mo along the normal, with 3 S at 2.37 Å and 1 Mo at 3.01 Å.", "largest_moments_μB": ["Mo 0.26", "Mo 0.08", "Mo 0.08", "Mo 0.08", "Mo 0.07", "Mo 0.07", "Mo 0.07"], "Bader_charges_e": ["Li +0.90"], "one_electron_levels_in_the_gap_eV": {"HSE06": ["1.92: up, filled, 80% on Mo, 19% on S"], "r²SCAN+rVV10 with spin–orbit coupling": []}, "nearest_atoms": ["Li 0.00 0.00 3.03", "S 0.00 1.85 1.56", "S 1.61 -0.93 1.56", "S -1.61 -0.93 1.56", "Mo 0.00 0.00 0.03"], "next_states_found": [{"higher_by_eV": {"HSE06": 0.15}, "net_spin_μB": 1, "structure": "One Li lies 1.53 Å beyond the sheet's outer plane of atoms, in a hollow, with 3 S at 2.39 Å."}]}], "lowest_neutral_shapes_of_the_search": [{"method": "r²SCAN+rVV10, roughly, in the small cell", "above_the_lowest_eV": 0.0, "net_spin_μB": 1, "structure": "One Li lies 1.48 Å beyond the sheet's outer plane of atoms, in line with a site of Mo along the normal, with 3 S at 2.38 Å and 1 Mo at 3.02 Å."}, {"method": "r²SCAN+rVV10, roughly, in the small cell", "above_the_lowest_eV": 0.14, "net_spin_μB": 1, "structure": "One Li lies 1.55 Å beyond the sheet's outer plane of atoms, in a hollow, with 3 S at 2.41 Å."}], "run_times": ["r²SCAN+rVV10 single point in our DFT code (48 atoms): 16 s on 4 vCPUs (AMD EPYC).", "r²SCAN+rVV10 rough relaxations of the search, up to eight in turn, in our DFT code, 15 runs (49 atoms): 83 to 16,509 s each on 4 vCPUs (AMD EPYC, Intel Xeon).", "relaxations with a learned potential, and not DFT (49 atoms): 5 s on one shared H100.", "relaxations with the learned potential PET-MAD, and not DFT (49 atoms): 60 s on 16 vCPUs (Intel Xeon).", "r²SCAN+rVV10 single point in our DFT code, 4 runs (108 to 109 atoms): 25 to 117 s each on 16 vCPUs (AMD EPYC).", "r²SCAN+rVV10 relaxation in our DFT code, 13 runs (109 atoms): 45 to 565 s each on 16 vCPUs (AMD EPYC, Intel Xeon).", "HSE06 single point in our DFT code (108 atoms): 13 s on one H200.", "HSE06 relaxation in our DFT code, 4 runs (109 atoms): 91 to 799 s each on 16 vCPUs (AMD EPYC).", "HSE06 search for a lower electronic state in our DFT code, 2 runs (109 atoms): 33 to 49 s each on one H200.", "r²SCAN+rVV10 search for a lower electronic state in our DFT code, 2 runs (109 atoms): 326 to 354 s each on 16 vCPUs (AMD EPYC).", "screened hybrid single point in our DFT code (108 atoms): 22 s on one H200.", "screened hybrid single point with a search for a lower electronic state in our DFT code, 2 runs (109 atoms): 26 to 93 s each on one H200.", "rev-vdW-DF2 single point in our DFT code (108 atoms): 21 s on 16 vCPUs (AMD EPYC).", "rev-vdW-DF2 relaxation with a search for a lower electronic state in our DFT code, 2 runs (109 atoms): 65 to 178 s each on 16 vCPUs (AMD EPYC, Intel Xeon).", "r²SCAN+rVV10 spin–orbit single point in our DFT code (108 atoms): 10 s on one H200.", "r²SCAN+rVV10 spin–orbit single point with a search for a lower electronic state in our DFT code, 2 runs (109 atoms): 19 to 34 s each on one H200."]}